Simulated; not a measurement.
{"formula": "Cs(NH3)NH2", "space_group": "Pnma", "property": "Bader charges", "method": {"name": "r²SCAN, with Bader's analysis of the density", "program": "our DFT code", "known_error": "In our tests on over 100 crystals, our DFT code's and VASP's mean charges of an element differed by 0.01 e in the median, and by about 0.3 e at most, in perchlorates, where our DFT code's match a calculation with all the electrons."}, "notes": ["Sites are numbered by element in the order of the structure's list, and are given only where an element's atoms differ by 0.05 e or more.", "A Bader charge is not an oxidation state: in a salt it's usually smaller, and in an alloy it also counts how the atoms share the space.", "Our own script averages the atoms' charges, and gives any maximum of the density on a bond between two like atoms of a non-metal or metalloid to those atoms.", "The remaining notes are on the crystal's structure and ground state.", "The gap in r²SCAN is typically 20 to 30% too narrow, by our tests."], "caution": "The crystal's structure or ground state is in some doubt; see the notes after the results.", "structure": {"cell": {"a": 7.167, "b": 5.336, "c": 9.915}, "sites": [["Cs", "4c", 0.2205, 0.25, 0.071], ["N", "4c", 0.1426, 0.25, 0.376], ["N", "4c", 0.4945, 0.25, 0.7398], ["H", "4c", 0.1252, 0.25, 0.4784], ["H", "4c", 0.1362, 0.25, 0.756], ["H", "4c", 0.2849, 0.25, 0.3667], ["H", "8d", 0.0488, 0.5933, 0.2928]], "relaxed_in": "r²SCAN", "starting_structure": "a calculated one from the Materials Project"}, "values": {"mean_charges_e": {"Cs": 0.85, "N": -1.28, "H": 0.34}, "charges_of_unlike_sites_e": {"H1": 0.26, "H2": 0.35, "H3": 0.26, "H4": 0.42}, "mean_basin_volumes_Å3": {"Cs": 35.7, "N": 19.0, "H": 4.2}}, "ground_state": {"method": "r²SCAN", "program": "our DFT code", "energy_above_hull_meV_per_atom": 0, "magnetic_order": "none"}, "notes_on_the_results": {"notes": ["The remaining notes are on the crystal's structure and ground state.", "Learned potentials relaxed some other structures of this formula and put them higher, and DFT didn't calculate them, so one may still be lower."]}, "run_times": {"this_property": ["Our DFT code, r²SCAN single point with Bader charges (32 atoms, 108 k-points): 7 s on 16 vCPUs (AMD EPYC)."]}}